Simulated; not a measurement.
{"material": "amorphous Hf₅₉Al₄₁ oxide", "family": "amorphous high-κ oxides", "design": {"base": "Al", "second": "Hf", "second_percent": 59, "third": null, "third_percent": 0, "fourth": null, "fourth_percent": 0, "nitrogen": 0}, "nominal_atomic_percent": {"Al": 14.67, "Hf": 21.11, "O": 64.22}, "method": "The learned potential PET-MAD-S 1.6 cooled 6 melts of about 100 atoms (starting temperature 4300 to 4500 K) at 94 to 98 K/ps, with its pressure corrected to DFT's, to 45% of their starting temperature, and then to 300 K in a few ps. r²SCAN+rVV10 then relaxed each glass's atoms and volume at 0 K. Springs kept the hot anions from pairing. So fast a quench leaves more disorder than a real glass has, and the composition may really crystallise or unmix. VASP then calculated the cells in r²SCAN+rVV10 at one k-point, without spin. A cell counts as relaxed if no force is over 0.15 eV/Å. A learned potential proposes how the ions follow a strain or a field, and directions in which it slides are pinned. That can leave one cell's modulus a fifth too high. The moduli are Voigt's averages, an upper bound. Neighbours are counted within 1.32 times the cation's usual distance to its three nearest anions, and their means are over the cations. The mean bond length averages each kind of bond's median. The formation energy is from the elements' crystals and molecules, whose runs had their own cutoff and k-meshes, with no correction. The electrons' responses are plain r²SCAN's. The spectrum is of independent electrons on a finer mesh, with the empty bands raised by HSE06's shift. Tauc's line is fitted where α is 30,000 to 200,000 per cm, and no gap is given where it ends well below the cells' lowest transitions. The index is at 633 nm, from ε∞ in a finite field, with that spectrum's dispersion.", "check_against_measurements": {"summary": "Against measurements on dense films and bulk glasses of oxides and oxynitrides, this method's mean error, and its root-mean-square error in a change, were: density 1% low and 5% (45 cases); Young's modulus 18% low and 21% (29 cases); index 1% high and 3% (34 cases); dielectric constant κ 3% low and 37% (76 cases); Tauc gap 13% low and 23% (31 cases, and 1 with no value). Over amorphous materials of all sorts, they were 1% high and 2% for 50 bond lengths, and 1% high and 13% for 53 coordination numbers. No formation energy or thermal conductivity was compared.", "properties": {"density": {"bar": "met", "least_change_taken_as_resolved": "12%"}, "Young's modulus": {"bar": "missed, with an error in a change of 21% (23% among films), against a bar of 11% and 64% for predicting no change", "least_change_taken_as_resolved": "26%"}, "refractive index": {"bar": "missed, with an error in a change of 4.1% among films, against a bar of 3.5% and 19% for predicting no change", "least_change_taken_as_resolved": "7%"}, "dielectric constant κ": {"bar": "missed, with an error in a change of 37% (45% among films), against a bar of 15% and 90% for predicting no change", "least_change_taken_as_resolved": "57%"}, "Tauc gap": {"bar": "missed, with an error in a change of 23%, against a bar of 9% and 39% for predicting no change", "least_change_taken_as_resolved": "26%"}, "mean bond length": {"bar": "missed, with an error in a change of 2.7% among films, against a bar of 2% and 22% for predicting no change", "least_change_taken_as_resolved": "4%"}, "mean coordination number": {"bar": "missed, with an error in a change of 13% (15% among films), against a bar of 10% and 69% for predicting no change", "least_change_taken_as_resolved": "17%"}}}, "density_g_per_cm3": {"mean": 7.548, "standard_error": 0.114, "cells": 6}, "youngs_modulus_gpa": {"mean": 152.916, "standard_error": 3.144, "cells": 6}, "refractive_index": {"mean": 1.979, "standard_error": 0.017, "cells": 4}, "static_dielectric_constant": {"mean": 17.254, "standard_error": 1.237, "cells": 4}, "tauc_gap_ev": {"mean": 5.63, "standard_error": 0.087, "cells": 4}, "mean_coordination": {"mean": 5.804, "standard_error": 0.087, "cells": 6}, "mean_bond_length_angstrom": {"mean": 2.014, "standard_error": 0.006, "cells": 6}, "formation_energy_ev_per_atom": {"mean": -3.53, "standard_error": 0.004, "cells": 6}, "reuss_lower_bound_on_youngs_modulus_gpa": 135.707, "neighbours": {"Al": {"O": {"number": 4.818, "median_distance_angstrom": 1.823}}, "Hf": {"O": {"number": 6.492, "median_distance_angstrom": 2.112}}, "O": {"Al": {"number": 1.104, "median_distance_angstrom": 1.823}, "Hf": {"number": 2.13, "median_distance_angstrom": 2.112}}}, "spectrum": {"note": "Near and below the gap it includes the defect states that so fast a quench leaves.", "photon_energy_ev": [4.6, 5.1, 5.6, 6.1, 6.6, 7.1, 7.6, 8.1, 8.6], "epsilon_2": [0.0, 0.002, 0.038, 0.253, 0.908, 2.026, 3.194, 3.972, 4.281]}, "notes_on_the_results": {"remarks": ["HSE06's highest filled and lowest empty levels at Γ, which may be a defect's, lie 5.01, 5.78, 5.43, 5.49 eV apart in the cells. It puts the six levels on each side of the gap 1.14 eV further apart, on average, than r²SCAN does.", "Tauc's line is fitted to the cells' mean r²SCAN spectrum of independent electrons, raised by that much, where α is 30,000 to 200,000 cm⁻¹. α first reaches 10,000 cm⁻¹ at 5.80 eV and 100,000 cm⁻¹ at 6.55 eV.", "The cells' own indices are 2.002, 1.961, 1.942, 2.012, and those cells' mean density is 7.627 g/cm³."]}, "run_times": ["melt and quench on the learned potential PET-MAD-S 1.6 (with VASP's single points, to correct its pressure), 4 runs (98 atoms): 2,858 to 3,148 s each on 4 vCPUs (Intel Xeon).", "r²SCAN+rVV10 relaxation in VASP, 6 runs (98 to 103 atoms): 214 to 661 s each on 16 vCPUs (AMD EPYC, Intel Xeon).", "r²SCAN response to a field in VASP, 4 runs (98 to 103 atoms): 679 to 1,653 s each on 16 vCPUs (AMD EPYC).", "r²SCAN+rVV10 force constants in VASP, 4 runs (98 to 103 atoms): 515 to 835 s each on 16 vCPUs (AMD EPYC, Intel Xeon).", "r²SCAN+rVV10 elastic constants in VASP, 6 runs (98 to 103 atoms): 695 to 1,142 s each on 16 vCPUs (AMD EPYC, Intel Xeon).", "HSE06 levels in VASP, 4 runs (98 to 103 atoms): 125 to 181 s each on 16 vCPUs (AMD EPYC, Intel Xeon).", "r²SCAN optical spectrum in VASP, 4 runs (98 to 103 atoms): 430 to 606 s each on 16 vCPUs (AMD EPYC).", "melt and quench on the learned potential PET-MAD-S 1.6, 2 runs (103 atoms): 4,311 to 4,903 s each on 4 vCPUs (Intel Xeon)."]}